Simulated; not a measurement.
{"formula": "V6MnRu5", "space_group": "Immm", "property": "magnetic ground state among collinear orders", "method": {"name": "r²SCAN", "program": "dft", "known_error": "On metals of V to Ni other than oxides and halides in our tests, it told rightly whether a magnet has a net moment or is an antiferromagnet in 82 of 96, made strong magnets' net moments 14% too large on average, and gave moments to 13 of 22 that have no magnetic order. Its competing phases and elements may have used any of our builds. Put on one zero, their energies agreed within 0.13 meV per atom in nine of ten, but about one magnetic run in fifty ended in another state."}, "notes": ["The moments are spins alone, and a site's is that within a sphere whose radius is about 0.4 of its atom's shortest bond.", "A label such as V1 counts that element's sites, in the structure's order.", "The polarisation is averaged over about 0.1 eV.", "Moments that are too large can reverse the polarisation's sign, as they do in iron.", "In our tests r²SCAN made most magnetic metals' net moments too large, a few by over half. A weak moment can be several times too large, and even a large one may not be real."], "caution": "Some of these results are doubtful; see the notes after them.", "values": {"magnetic_order": "ferrimagnetic", "kind_of_order_is_decided_in_this_method": true, "net_moment_μB_per_formula_unit": 3.69, "magnetisation_T": 0.27, "site_moments_μB": {"V1": 1.22, "V2": 0.96, "Mn": -2.24, "Ru1": -0.33, "Ru2": -0.26, "Ru3": -0.19}, "spin_polarisation_at_fermi_level_percent": 51, "list_of_orders": [{"order": "the ground state's order (spins opposed in all of the Mn–V2 pairs at 2.48 Å, all of the Mn–V1 pairs at 2.51 Å and none of the V2–V2 pairs at 3.09 Å)", "energy_meV_per_magnetic_atom": -38}, {"order": "spins opposed in all of the Mn–V2 pairs at 2.48 Å, all of the Mn–V1 pairs at 2.51 Å and all of the V2–V2 pairs at 3.09 Å (0.6 to 0.9 μB on V and 1.0 μB on Mn)", "energy_meV_per_magnetic_atom": -15.4}, {"order": "spins opposed in all of the Mn–V2 pairs at 2.48 Å, half of the Mn–V1 pairs at 2.51 Å and half of the V2–V2 pairs at 3.09 Å (0.3 μB on V and 0.3 μB on Mn)", "energy_meV_per_magnetic_atom": -1.1}, {"order": "no moments", "energy_meV_per_magnetic_atom": 0}]}, "structure": {"cell": {"a": 4.211, "b": 5.983, "c": 12.688}, "sites": [["V", "4g", 0, 0.2439, 0], ["V", "8l", 0, 0.2539, 0.3375], ["Mn", "2b", 0, 0.5, 0.5], ["Ru", "2c", 0.5, 0.5, 0], ["Ru", "4i", 0, 0, 0.1694], ["Ru", "4j", 0.5, 0, 0.3317]], "relaxed_in": "r²SCAN", "starting_structure": "a calculated one from the Alexandria database"}, "ground_state": {"method": "r²SCAN", "program": "dft", "energy_above_hull_meV_per_atom": 59}, "notes_on_the_results": {"notes": ["By their coarse meshes of k-points, the list's energies can be several meV off.", "Spins are opposed in all of the Mn–V2 pairs at 2.53 Å and in all of the Mn–V1 pairs at 2.56 Å.", "This is the lowest state found from 41 collinear starts. The list's distances and energies, per V or Mn atom, are from rougher runs with fewer k-points, on the structure relaxed from parallel spins. With the two compared states relaxed and with the full k-points, this state lies 49 meV per V or Mn atom below the state without moments."]}}